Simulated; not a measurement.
{"formula": "La2YInO6", "space_group": "P2_1/c", "property": "band gap", "method": {"name": "HSE06, without phonons or spin–orbit coupling, but for the values that name the coupling", "program": "dft"}, "notes": ["Coordinates of k are in the reciprocal axes of the conventional cell."], "structure": {"cell": {"a": 5.806, "b": 6.017, "c": 10.169, "beta": 124.36}, "sites": [["La", "4e", 0.2668, 0.0516, 0.7508], ["Y", "2a", 0, 0, 0], ["In", "2d", 0.5, 0, 0.5], ["O", "4e", 0.1321, 0.0521, 0.254], ["O", "4e", 0.2645, 0.6943, 0.0646], ["O", "4e", 0.3742, 0.1995, 0.0643]], "relaxed_in": "r²SCAN", "starting_structure": "a calculated one from the Alexandria database"}, "values": {"band_gap_eV": 5.68, "gap_type": "indirect", "valence_top_at": "zone-boundary point k = (0.5, 0, 0)", "conduction_bottom_at": "Γ", "least_direct_gap_eV": 5.99, "least_direct_gap_at": "Γ", "band_gap_with_spin_orbit_eV": 5.68}, "ground_state": {"method": "r²SCAN", "program": "dft", "energy_above_hull_meV_per_atom": 13, "band_gap_eV": 4.71, "magnetic_order": "none"}, "notes_on_the_results": {"notes": ["Spin–orbit coupling doesn't change the gap in r²SCAN on this structure, and so is taken not to change HSE06's."], "on_the_method": {"known_error": "In our tests on crystals other than halides to which it gave 4 to 6 eV, HSE06 missed 14 measured band gaps by 0.4 eV on average, nearly always too narrow, and 28 edges of absorption by as much, either way."}}, "run_times": {"this_property": ["HSE06 single point with band energies (20 atoms, 24 k-points, bands at 7 k-points): 36 s on 16 vCPUs (AMD EPYC).", "r²SCAN+SOC single point with band energies (20 atoms, 36 k-points, with a search for the band edges over many further k-points): 18 s on 16 vCPUs (AMD EPYC).", "Together these used 14 vCPU-minutes.", "Of these, the runs added for a study of the band edges with spin–orbit coupling (methods run: r²SCAN+SOC) used 4.8 vCPU-minutes.", "A calculation may also rest on runs that weren't added for it."]}}